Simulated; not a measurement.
{"formula": "MnPtCu2", "space_group": "P4/mmm", "property": "optical response and colour of a metal", "method": {"name": "r²SCAN", "program": "dft", "known_error": "In our tests on 21 metals, its reflectance near 633 nm missed the measured one by 4 percentage points in the median, but by 19 to 28 in copper, TiN and AuAl₂, and in an earlier test by 38 in VN."}, "notes": ["The spectrum is that of independent particles, without local fields or spin–orbit coupling. The free electrons' damping isn't calculated, but taken as 0.1 eV. The transitions between bands are smeared by 0.1 eV, and their lifetimes, which would smooth peaks and dips, are left out.", "A reflectance is a flat surface's at normal incidence, and the colour is that of its mirror reflection in daylight. They and ε are means over polarisations. The film is free-standing and has that mean ε, and the sunlight is AM1.5G. The sphere is far smaller than the wavelength, and a value for a range is a mean over photon energy.", "r²SCAN puts the filled d bands of Cu too high, so any transitions from them begin too low, in a true metal by some tenths of an eV. These are the figures of the magnetic order that is given, and can change much with that order. The plasma energy and colour can be far off if the moments are false.", "The lowest plasmon is taken as the first energy at which ε₁ rises through zero with an ε₂ under 2, or under 5 if that zero is sharp.", "The remaining notes are on the crystal's structure and ground state.", "r²SCAN can give a metal moments that are too large, or that the real one lacks, and can choose the wrong order."], "caution": "The crystal's structure or ground state is in some doubt; see the notes after the results.", "values": {"unscreened_plasma_energy_of_free_electrons_eV": 5.56, "least_unscreened_plasma_energy_over_polarisations_eV": 5.45, "polarisation_of_plasmon_and_onset": "none, as they are those of the mean ε", "lowest_plasmon_eV": null, "interband_onset_eV": null, "reflectance_percent": {"450 nm": 58, "550 nm": 68, "633 nm": 66, "650 nm": 65}, "permittivity_at_633_nm": {"ε1": -7.3, "ε2": 33}, "interband_ε2": {"0.5 eV": 41, "0.75 eV": 34, "1 eV": 18, "1.25 eV": 24, "1.5 eV": 35, "2 eV": 32, "3 eV": 13, "5 eV": 5.6}, "plasmonic_quality_−ε1/ε2_at_633_nm": 0.22, "colour_CIELAB": {"L*": 85, "a*": -2, "b*": 7, "C*": 7}, "sunlight_absorbed_by_an_opaque_piece_percent": 36, "daylight_through_a_10_nm_film_percent": 17, "width_of_hyperbolic_range_eV": 0.0, "absorption_of_a_small_sphere_in_water_um2_per_um3": {"400 to 700 nm": 14, "700 to 1350 nm": 4.6}, "mean_interband_ε2_from_800_to_2500_nm": 30}, "structure": {"cell": {"a": 3.759, "c": 3.756}, "sites": [["Mn", "1a", 0, 0, 0], ["Pt", "1c", 0.5, 0.5, 0], ["Cu", "2e", 0, 0.5, 0.5]], "relaxed_in": "r²SCAN", "starting_structure": "a calculated one from the Alexandria database"}, "ground_state": {"method": "r²SCAN", "program": "dft", "energy_above_hull_meV_per_atom": 59, "magnetic_order": "ferromagnetic", "kind_of_order_is_decided_in_this_method": false}, "notes_on_the_results": {"notes": ["The free electrons' plasma energy is 5.56 eV (5.6 across c and 5.4 along c). The mean ε₁ first rises through zero at 1.12 eV, but with an ε₂ of 21 that is too damped to count as a plasmon. The mean ε has no plasmon up to 24 eV.", "Up to 8 eV, the mean ε₂ of the transitions between bands has local peaks of 54 at 0.6 eV and 36 at 1.6 eV. It is already over 1 at 0.3 eV, the lowest energy that is looked at, so no onset is given.", "At 633 nm, depending on the polarisation, it reflects 65% across c and 67% along c, a contrast of 2 points.", "The absorption of a small sphere of it in water has no strong, clear peak between 0.5 and 5 eV, but rises to 88 μm² per μm³ by 5 eV. The sphere's plasmon needs ε₁ near −3.5 and a small ε₂.", "From 1.07 eV to 1.25 eV, ε₁ is negative for one polarisation and positive for another, and that is the widest of several such stretches. But to count as hyperbolic it has to be larger in size than ε₂ in both, and no such range is 0.05 eV wide. Within that stretch it comes nearest at 1.14 eV, where ε is 5.7 + 20i across c and −6.6 + 24i along c.", "The remaining notes are on the crystal's structure and ground state.", "The magnetic order is undecided, since the lowest states are too close to rank with confidence."]}, "run_times": {"this_property": ["r²SCAN single point with independent-particle optics (4 atoms, 4,000 k-points, 68 bands, k·p interpolation between the k-points, spin-polarised): 4.1 min on 4 vCPUs (Intel Xeon)."]}}